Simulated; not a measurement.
{"material": "amorphous La₁O₁.₂₉N₀.₁₄ on InGaAs₂", "family": "amorphous insulators on silicon, germanium and other cubic channels", "design": {"channel": "InGaAs2", "host": "La", "guest": null, "share": 0.3, "nitrogen": 0.1}, "what": "one periodic stack of amorphous La₁O₁.₂₉N₀.₁₄ and InGaAs₂(001), with two interfaces", "formula": "Ga24In24La52As40N8O78", "method": "A stack is periodic, with two abrupt interfaces on InGaAs₂(001), and has no native oxide, interlayer, hydrogen or fixed charge. Both of the channel's faces end in Ga and In. The insulator has just enough extra anions to take the electrons of the faces' cut bonds. The channel is an unstrained, ordered cell of eight atoms, and not a random alloy. The insulator was melted and quenched between the faces by the learned potential PET-MAD, with every mass set to 25 u, under restraints that keep the channel whole, its back bonds free of anions, the anions apart and the film unpolarised. Then r²SCAN relaxed it for up to about eight steps at one k-point, with the channel's inner planes held, and lined up the two sides by the potentials at their atoms. The insulator's edges are medians over 6 cells of the glass alone, which PET-MAD quenched and r²SCAN relaxed. They are from PBE0 with 1/ε∞ of exact exchange, in one snapshot of PET-MAD's zero-point and 300 K vibrations. The channel's edges are HSE06's at r²SCAN's lattice, with the valence edge raised as spin–orbit coupling raises r²SCAN's. The code is our DFT code, but for the channel's lattice and spin–orbit shift and the glass's ε∞, which are VASP's.", "check_against_measurements": {"summary": "This method failed its check, against internal photoemission from one group on 12 channels and photoemission from seven groups on silicon. Between channels, a change in the insulator's conduction edge over the channel's valence edge was 0.68 eV off (root mean square), where 0.5 was allowed and predicting no change gives 0.70. A change of insulator was 0.69 eV off for electrons, against 0.64, and 0.87 for holes, against 0.92. Without silica, both were about twice as far off as predicting no change. Against internal photoemission, the conduction edges of insulators other than silica lay 0.5 eV too low on silicon, on average, and 0.5 eV too high on germanium. Barriers for holes were 0.7 eV too high on average, and Al₂O₃'s and HfO₂'s on silicon 0.9 to 2.3 eV too high. Nine of the alloy channels weren't compared, SiGe among them. The channel's gap, which the barrier for electrons subtracts, is unchecked, as are the density, the permittivity and the bonds.", "properties": {}}, "caveats": ["The potential feels no long-range field, and it sets where the ions near the interface end up, and so the interface's dipole. Melting eight pairs again in r²SCAN moved their mean barriers by up to 0.7 eV, and the standard errors leave that out.", "A stack has a gap if r²SCAN gives it over 0.3 eV at its one k-point. The others are averaged in, and the mean is unsound if they are the majority.", "By our own rule, a cell is partly crystallised if its cations' strongest Bragg peak is over half a perfect crystal's. Glassy ones have 0.15 to 0.4 of it, and some lie between.", "The hybrid's gaps of these glasses can miss those of real films by about 2 eV either way. Silica's is 9.9 eV against a measured 8.9 (Afanas'ev and Stesmans, 2000)."], "this_stack": {"electron_barrier_ev": 2.456, "hole_barrier_ev": 0.942, "r2scan_gap_at_one_k_point_ev": 1.295}, "mean_of_all_stacks": {"electron_barrier_ev": 2.419, "hole_barrier_ev": 0.979, "percent_with_a_gap": 90.0}, "partly_crystallised": false, "strongest_bragg_peak_of_the_cations": 0.224, "mean_atom_of_the_channel_faces": {"bonds_to_insulator_anions": 1.875, "bonds_to_insulator_cations": 0.0, "bonds_along_the_face": 0.125, "share_with_under_four_bonds": 0.125}, "largest_force_left_ev_angstrom": 0.502, "quench_ps": 13.8, "structure_from_learned_potential": {"lattice_angstrom": [[11.782, 0.0, 0.0], [0.0, 11.782, 0.0], [0.0, 0.0, 34.991]], "sites_fractional": [["Ga", 0.9749, 0.9959, 0.418], ["In", 0.2742, 0.2678, 0.4203], ["Ga", 0.0109, 0.5191, 0.4175], ["In", 0.2273, 0.7188, 0.4262], ["Ga", 0.499, 0.0087, 0.4251], ["In", 0.7297, 0.2108, 0.4251], ["Ga", 0.4758, 0.4931, 0.4194], ["In", 0.7842, 0.7642, 0.4259], ["As", 0.1126, 0.3689, 0.3814], ["As", 0.3892, 0.1268, 0.3782], ["As", 0.1171, 0.8742, 0.3845], ["As", 0.374, 0.6261, 0.3782], ["As", 0.6154, 0.3708, 0.3828], ["As", 0.8748, 0.1253, 0.3759], ["As", 0.6138, 0.8648, 0.3856], ["As", 0.8879, 0.6321, 0.3767], ["Ga", 0.997, 0.2484, 0.3359], ["In", 0.2499, 1.0, 0.3377], ["Ga", 0.0037, 0.7542, 0.3358], ["In", 0.245, 0.4951, 0.336], ["Ga", 0.5019, 0.2521, 0.3363], ["In", 0.74, 0.9898, 0.3374], ["Ga", 0.5008, 0.7508, 0.3379], ["In", 0.7473, 0.4979, 0.3375], ["As", 0.1151, 0.125, 0.2946], ["As", 0.385, 0.375, 0.2946], ["As", 0.1151, 0.625, 0.2946], ["As", 0.385, 0.875, 0.2946], ["As", 0.6151, 0.125, 0.2946], ["As", 0.885, 0.375, 0.2946], ["As", 0.6151, 0.625, 0.2946], ["As", 0.885, 0.875, 0.2946], ["Ga", 0.0, 0.0, 0.2525], ["In", 0.25, 0.25, 0.2525], ["Ga", 0.0, 0.5, 0.2525], ["In", 0.25, 0.75, 0.2525], ["Ga", 0.5, 0.0, 0.2525], ["In", 0.75, 0.25, 0.2525], ["Ga", 0.5, 0.5, 0.2525], ["In", 0.75, 0.75, 0.2525], ["As", 0.1151, 0.375, 0.2104], ["As", 0.385, 0.125, 0.2104], ["As", 0.1151, 0.875, 0.2104], ["As", 0.385, 0.625, 0.2104], ["As", 0.6151, 0.375, 0.2104], ["As", 0.885, 0.125, 0.2104], ["As", 0.6151, 0.875, 0.2104], ["As", 0.885, 0.625, 0.2104], ["Ga", 0.0, 0.25, 0.1684], ["In", 0.25, 0.0, 0.1684], ["Ga", 0.0, 0.75, 0.1684], ["In", 0.25, 0.5, 0.1684], ["Ga", 0.5, 0.25, 0.1684], ["In", 0.75, 0.0, 0.1684], ["Ga", 0.5, 0.75, 0.1684], ["In", 0.75, 0.5, 0.1684], ["As", 0.1151, 0.125, 0.1263], ["As", 0.385, 0.375, 0.1263], ["As", 0.1151, 0.625, 0.1263], ["As", 0.385, 0.875, 0.1263], ["As", 0.6151, 0.125, 0.1263], ["As", 0.885, 0.375, 0.1263], ["As", 0.6151, 0.625, 0.1263], ["As", 0.885, 0.875, 0.1263], ["Ga", 0.0066, 0.001, 0.0841], ["In", 0.2474, 0.2491, 0.0816], ["Ga", 0.002, 0.5027, 0.0822], ["In", 0.258, 0.7401, 0.0818], ["Ga", 0.4992, 0.0028, 0.0848], ["In", 0.7512, 0.2461, 0.0849], ["Ga", 0.5004, 0.5038, 0.084], ["In", 0.7513, 0.7441, 0.0827], ["As", 0.1329, 0.3943, 0.0375], ["As", 0.3767, 0.1075, 0.0387], ["As", 0.1268, 0.8755, 0.0411], ["As", 0.3984, 0.6215, 0.0364], ["As", 0.6186, 0.3768, 0.0439], ["As", 0.8938, 0.131, 0.0433], ["As", 0.6248, 0.8912, 0.0447], ["As", 0.8788, 0.612, 0.0385], ["Ga", 0.0044, 0.2694, 0.0035], ["In", 0.2807, 0.9469, 0.9896], ["Ga", 0.9743, 0.7799, 0.0065], ["In", 0.2989, 0.4752, 0.9866], ["Ga", 0.467, 0.2744, 0.0108], ["In", 0.8112, 0.955, 0.0072], ["Ga", 0.5154, 0.7764, 0.0009], ["In", 0.7674, 0.4554, 0.9915], ["N", 0.8933, 0.7794, 0.6963], ["O", 0.841, 0.5253, 0.6764], ["La", 0.4604, 0.594, 0.8391], ["O", 0.3184, 0.4721, 0.8233], ["La", 0.7441, 0.8544, 0.5763], ["La", 0.8508, 0.1521, 0.7432], ["O", 0.1112, 0.5991, 0.4489], ["O", 0.6495, 0.3845, 0.9503], ["O", 0.3804, 0.3933, 0.4471], ["O", 0.8623, 0.914, 0.443], ["La", 0.4738, 0.2277, 0.4921], ["La", 0.2084, 0.3911, 0.774], ["La", 0.7208, 0.4701, 0.4664], ["O", 0.9165, 0.8713, 0.5332], ["O", 0.7855, 0.5717, 0.9419], ["La", 0.2136, 0.429, 0.8806], ["O", 0.3804, 0.9688, 0.8266], ["La", 0.3799, 0.1668, 0.8277], ["La", 0.1959, 0.6658, 0.6931], ["La", 0.7729, 0.639, 0.7289], ["N", 0.5688, 0.3779, 0.5248], ["La", 0.9842, 0.241, 0.8351], ["O", 0.6249, 0.7241, 0.968], ["La", 0.443, 0.3705, 0.5838], ["La", 0.9288, 0.6704, 0.6379], ["La", 0.7325, 0.7174, 0.834], ["O", 0.0741, 0.4239, 0.8213], ["La", 0.3526, 0.9354, 0.6793], ["N", 0.8699, 0.7138, 0.7855], ["O", 0.1198, 0.783, 0.6393], ["O", 0.3891, 0.7177, 0.6835], ["O", 0.6118, 0.5593, 0.7925], ["La", 0.1748, 0.7265, 0.9156], ["La", 0.4621, 0.588, 0.7367], ["O", 0.0057, 0.0335, 0.7317], ["O", 0.6308, 0.7803, 0.7169], ["O", 0.4312, 0.0118, 0.7339], ["O", 0.1316, 0.6767, 0.7677], ["La", 0.2511, 0.1144, 0.5853], ["O", 0.1099, 0.2983, 0.7209], ["O", 0.3803, 0.0262, 0.6203], ["O", 0.4305, 0.7307, 0.7815], ["O", 0.2622, 0.204, 0.4766], ["La", 0.6603, 0.3905, 0.661], ["O", 0.7835, 0.6628, 0.4744], ["O", 0.5474, 0.5771, 0.4564], ["La", 0.0498, 0.9571, 0.6689], ["La", 0.9654, 0.3744, 0.6802], ["La", 0.5633, 0.6999, 0.6482], ["O", 0.0072, 0.7529, 0.9555], ["La", 0.0117, 0.6092, 0.8243], ["La", 0.5788, 0.5644, 0.9329], ["O", 0.8949, 0.3425, 0.9722], ["O", 0.2639, 0.3058, 0.615], ["La", 0.5616, 0.0816, 0.6012], ["La", 0.1851, 0.0858, 0.7521], ["O", 0.5432, 0.4409, 0.8759], ["La", 0.9981, 0.2827, 0.4829], ["O", 0.0856, 0.4393, 0.5177], ["La", 0.8736, 0.1562, 0.9312], ["O", 0.5303, 0.0971, 0.8799], ["O", 0.3466, 0.7467, 0.8676], ["N", 0.793, 0.2503, 0.8752], ["La", 0.911, 0.1341, 0.6039], ["O", 0.7908, 0.9837, 0.9475], ["O", 0.3001, 0.4821, 0.5562], ["O", 0.0793, 0.039, 0.6077], ["O", 0.5865, 0.7565, 0.5362], ["O", 0.0548, 0.1679, 0.9676], ["La", 0.5483, 0.8897, 0.7675], ["O", 0.0274, 0.0758, 0.4607], ["O", 0.6388, 0.2693, 0.6047], ["O", 0.0631, 0.3141, 0.8967], ["O", 0.326, 0.2516, 0.8845], ["O", 0.5744, 0.2151, 0.8037], ["O", 0.2301, 0.0957, 0.6837], ["O", 0.0278, 0.636, 0.5702], ["O", 0.9711, 0.3196, 0.6161], ["O", 0.5445, 0.524, 0.6103], ["La", 0.7505, 0.9257, 0.6823], ["O", 0.3065, 0.6989, 0.4799], ["O", 0.8796, 0.0618, 0.8118], ["La", 0.9875, 0.9329, 0.8486], ["O", 0.902, 0.8714, 0.615], ["O", 0.5873, 0.6966, 0.883], ["O", 0.734, 0.0654, 0.5597], ["N", 0.4111, 0.948, 0.4636], ["O", 0.9221, 0.4572, 0.4551], ["O", 0.0868, 0.5242, 0.6533], ["O", 0.8516, 0.8109, 0.8755], ["La", 0.9556, 0.6018, 0.5097], ["La", 0.0713, 0.8472, 0.5754], ["La", 0.2569, 0.8068, 0.8089], ["O", 0.945, 0.183, 0.536], ["La", 0.226, 0.0042, 0.4784], ["O", 0.6019, 0.5546, 0.6937], ["O", 0.0131, 0.0842, 0.8879], ["O", 0.7784, 0.2937, 0.7011], ["La", 0.5232, 0.2786, 0.9135], ["N", 0.3955, 0.3315, 0.9686], ["O", 0.8056, 0.484, 0.5305], ["La", 0.6972, 0.0957, 0.8391], ["O", 0.2017, 0.9702, 0.5395], ["O", 0.5929, 0.1179, 0.4479], ["O", 0.1898, 0.8666, 0.7122], ["O", 0.2785, 0.5536, 0.9333], ["La", 0.4763, 0.8947, 0.8809], ["O", 0.8281, 0.5313, 0.851], ["O", 0.1087, 0.7726, 0.8545], ["La", 0.1193, 0.4502, 0.5896], ["La", 0.7055, 0.3921, 0.8244], ["La", 0.0018, 0.8306, 0.7529], ["La", 0.8085, 0.7761, 0.9374], ["La", 0.7434, 0.2904, 0.5456], ["O", 0.4915, 0.2885, 0.6803], ["O", 0.6829, 0.0403, 0.7394], ["O", 0.0648, 0.566, 0.8909], ["La", 0.494, 0.7674, 0.4793], ["O", 0.298, 0.4925, 0.7191], ["O", 0.3495, 0.2403, 0.7538], ["O", 0.7383, 0.6728, 0.6046], ["O", 0.431, 0.176, 0.5545], ["O", 0.1778, 0.2024, 0.8081], ["La", 0.2649, 0.5059, 0.4951], ["O", 0.8414, 0.2983, 0.7894], ["O", 0.6224, 0.8976, 0.8305], ["La", 0.6404, 0.5784, 0.5552], ["O", 0.2299, 0.9576, 0.9329], ["N", 0.7881, 0.2611, 0.479], ["O", 0.1216, 0.9429, 0.7967], ["O", 0.8754, 0.0764, 0.6652], ["La", 0.533, 0.1881, 0.7364], ["La", 0.1786, 0.1445, 0.9198], ["La", 0.8578, 0.0268, 0.5017], ["O", 0.4053, 0.8379, 0.9705], ["La", 0.9082, 0.4522, 0.9071], ["La", 0.2865, 0.2932, 0.6833], ["N", 0.6213, 0.9024, 0.6309]]}, "structure_after_r2scan": {"lattice_angstrom": [[11.782, 0.0, 0.0], [0.0, 11.782, 0.0], [0.0, 0.0, 34.991]], "sites_fractional": [["Ga", 0.9743, 0.0007, 0.4165], ["In", 0.284, 0.2737, 0.4193], ["Ga", 0.0166, 0.5298, 0.4166], ["In", 0.2438, 0.7374, 0.4286], ["Ga", 0.488, 0.0006, 0.4223], ["In", 0.7179, 0.2067, 0.4247], ["Ga", 0.4797, 0.5018, 0.4147], ["In", 0.7829, 0.7699, 0.4259], ["As", 0.1145, 0.3714, 0.3818], ["As", 0.3884, 0.1289, 0.3762], ["As", 0.1153, 0.8749, 0.3839], ["As", 0.3714, 0.6342, 0.3763], ["As", 0.615, 0.3706, 0.3808], ["As", 0.8719, 0.131, 0.3755], ["As", 0.6152, 0.8667, 0.3838], ["As", 0.888, 0.638, 0.3763], ["Ga", 0.9981, 0.2502, 0.3364], ["In", 0.2478, 0.9989, 0.3383], ["Ga", 0.0049, 0.7561, 0.3359], ["In", 0.2456, 0.4967, 0.3365], ["Ga", 0.5024, 0.2529, 0.3355], ["In", 0.7424, 0.9915, 0.3374], ["Ga", 0.5022, 0.7517, 0.3376], ["In", 0.7501, 0.4999, 0.3382], ["As", 0.1151, 0.125, 0.2946], ["As", 0.385, 0.375, 0.2946], ["As", 0.1151, 0.625, 0.2946], ["As", 0.385, 0.875, 0.2946], ["As", 0.6151, 0.125, 0.2946], ["As", 0.885, 0.375, 0.2946], ["As", 0.6151, 0.625, 0.2946], ["As", 0.885, 0.875, 0.2946], ["Ga", 0.0, 0.0, 0.2525], ["In", 0.25, 0.25, 0.2525], ["Ga", 0.0, 0.5, 0.2525], ["In", 0.25, 0.75, 0.2525], ["Ga", 0.5, 0.0, 0.2525], ["In", 0.75, 0.25, 0.2525], ["Ga", 0.5, 0.5, 0.2525], ["In", 0.75, 0.75, 0.2525], ["As", 0.1151, 0.375, 0.2104], ["As", 0.385, 0.125, 0.2104], ["As", 0.1151, 0.875, 0.2104], ["As", 0.385, 0.625, 0.2104], ["As", 0.6151, 0.375, 0.2104], ["As", 0.885, 0.125, 0.2104], ["As", 0.6151, 0.875, 0.2104], ["As", 0.885, 0.625, 0.2104], ["Ga", 0.0, 0.25, 0.1684], ["In", 0.25, 0.0, 0.1684], ["Ga", 0.0, 0.75, 0.1684], ["In", 0.25, 0.5, 0.1684], ["Ga", 0.5, 0.25, 0.1684], ["In", 0.75, 0.0, 0.1684], ["Ga", 0.5, 0.75, 0.1684], ["In", 0.75, 0.5, 0.1684], ["As", 0.1151, 0.125, 0.1263], ["As", 0.385, 0.375, 0.1263], ["As", 0.1151, 0.625, 0.1263], ["As", 0.385, 0.875, 0.1263], ["As", 0.6151, 0.125, 0.1263], ["As", 0.885, 0.375, 0.1263], ["As", 0.6151, 0.625, 0.1263], ["As", 0.885, 0.875, 0.1263], ["Ga", 0.0039, 0.9979, 0.0846], ["In", 0.248, 0.2497, 0.081], ["Ga", 0.0049, 0.4987, 0.0831], ["In", 0.2575, 0.7406, 0.082], ["Ga", 0.4958, 0.005, 0.0863], ["In", 0.7465, 0.2516, 0.0855], ["Ga", 0.5013, 0.5002, 0.084], ["In", 0.7557, 0.743, 0.0838], ["As", 0.1342, 0.3967, 0.037], ["As", 0.3782, 0.1054, 0.0391], ["As", 0.1276, 0.8788, 0.0404], ["As", 0.3962, 0.6162, 0.0371], ["As", 0.6162, 0.3765, 0.0425], ["As", 0.8945, 0.1358, 0.0454], ["As", 0.6135, 0.8808, 0.047], ["As", 0.8759, 0.6047, 0.0392], ["Ga", 0.0032, 0.2733, 0.0034], ["In", 0.2838, 0.9513, 0.989], ["Ga", 0.0118, 0.7352, 0.0099], ["In", 0.3117, 0.4719, 0.9824], ["Ga", 0.4627, 0.2724, 0.0085], ["In", 0.7582, 0.0005, 0.0099], ["Ga", 0.5075, 0.7665, 0.0008], ["In", 0.7599, 0.452, 0.9874], ["N", 0.9069, 0.7754, 0.6965], ["O", 0.8456, 0.5167, 0.6773], ["La", 0.4782, 0.6025, 0.836], ["O", 0.339, 0.4822, 0.8165], ["La", 0.7443, 0.8732, 0.5786], ["La", 0.8615, 0.1647, 0.741], ["O", 0.1155, 0.6137, 0.4471], ["O", 0.6259, 0.3931, 0.9529], ["O", 0.39, 0.3997, 0.4433], ["O", 0.8621, 0.9198, 0.4418], ["La", 0.4905, 0.2433, 0.4935], ["La", 0.2165, 0.4001, 0.7694], ["La", 0.719, 0.4774, 0.4671], ["O", 0.9168, 0.8892, 0.5348], ["O", 0.789, 0.571, 0.9423], ["La", 0.2342, 0.4345, 0.8747], ["O", 0.4002, 0.9763, 0.822], ["La", 0.3907, 0.1752, 0.8216], ["La", 0.2008, 0.674, 0.692], ["La", 0.7821, 0.6412, 0.7301], ["N", 0.5779, 0.3973, 0.5224], ["La", 0.9999, 0.2479, 0.8346], ["O", 0.6261, 0.7267, 0.9702], ["La", 0.4482, 0.3844, 0.5845], ["La", 0.9351, 0.6779, 0.6383], ["La", 0.7516, 0.7266, 0.8343], ["O", 0.0927, 0.432, 0.8218], ["La", 0.364, 0.9418, 0.6781], ["N", 0.8839, 0.7182, 0.7855], ["O", 0.1235, 0.7919, 0.6369], ["O", 0.3977, 0.7273, 0.6847], ["O", 0.6358, 0.5706, 0.7936], ["La", 0.2057, 0.7305, 0.9121], ["La", 0.4622, 0.5935, 0.736], ["O", 0.0107, 0.0351, 0.73], ["O", 0.6486, 0.7888, 0.7146], ["O", 0.4448, 0.0178, 0.7313], ["O", 0.1481, 0.6794, 0.7658], ["La", 0.2616, 0.1225, 0.5843], ["O", 0.113, 0.3019, 0.7193], ["O", 0.3892, 0.0331, 0.6187], ["O", 0.4462, 0.7368, 0.7814], ["O", 0.2725, 0.2148, 0.4758], ["La", 0.6678, 0.4009, 0.6613], ["O", 0.7844, 0.6716, 0.4744], ["O", 0.5564, 0.5894, 0.4492], ["La", 0.0638, 0.9683, 0.6674], ["La", 0.9826, 0.3775, 0.6749], ["La", 0.5743, 0.7138, 0.6504], ["O", 0.0112, 0.7445, 0.9586], ["La", 0.0286, 0.6168, 0.8232], ["La", 0.5727, 0.5753, 0.9299], ["O", 0.8927, 0.3409, 0.9717], ["O", 0.2664, 0.3162, 0.6119], ["La", 0.569, 0.1062, 0.6099], ["La", 0.1914, 0.0937, 0.7494], ["O", 0.5542, 0.4491, 0.8742], ["La", 0.9964, 0.2919, 0.4801], ["O", 0.0872, 0.4418, 0.515], ["La", 0.8877, 0.1571, 0.928], ["O", 0.5546, 0.0994, 0.8799], ["O", 0.3604, 0.7525, 0.8668], ["N", 0.8142, 0.2583, 0.876], ["La", 0.9162, 0.1368, 0.6028], ["O", 0.7952, 0.9788, 0.9539], ["O", 0.3046, 0.4842, 0.5529], ["O", 0.0887, 0.0459, 0.6047], ["O", 0.5958, 0.7633, 0.5365], ["O", 0.0584, 0.1728, 0.9688], ["La", 0.5644, 0.8983, 0.7648], ["O", 0.0305, 0.0832, 0.4579], ["O", 0.6608, 0.2926, 0.6032], ["O", 0.0854, 0.3245, 0.8981], ["O", 0.3418, 0.2564, 0.8807], ["O", 0.5838, 0.2261, 0.8018], ["O", 0.2334, 0.1009, 0.6807], ["O", 0.033, 0.6485, 0.5668], ["O", 0.978, 0.3278, 0.6111], ["O", 0.5497, 0.5377, 0.6105], ["La", 0.7732, 0.9326, 0.6822], ["O", 0.3169, 0.6886, 0.4811], ["O", 0.8988, 0.0692, 0.8118], ["La", 0.0059, 0.9414, 0.8484], ["O", 0.9016, 0.8959, 0.619], ["O", 0.6054, 0.7116, 0.8833], ["O", 0.7369, 0.0795, 0.5606], ["N", 0.3875, 0.9187, 0.4525], ["O", 0.923, 0.4637, 0.4523], ["O", 0.0901, 0.5268, 0.6508], ["O", 0.8646, 0.8237, 0.8789], ["La", 0.9612, 0.6112, 0.5074], ["La", 0.0768, 0.8575, 0.5737], ["La", 0.2716, 0.8145, 0.8067], ["O", 0.9455, 0.1919, 0.5324], ["La", 0.2241, 0.0203, 0.4772], ["O", 0.6037, 0.5602, 0.6947], ["O", 0.0324, 0.094, 0.8879], ["O", 0.7226, 0.2868, 0.71], ["La", 0.5295, 0.2801, 0.909], ["N", 0.3759, 0.3095, 0.9669], ["O", 0.8167, 0.4916, 0.5288], ["La", 0.713, 0.1051, 0.8334], ["O", 0.2096, 0.9763, 0.537], ["O", 0.5839, 0.1052, 0.4471], ["O", 0.1986, 0.8734, 0.711], ["O", 0.3209, 0.5575, 0.9301], ["La", 0.4993, 0.9044, 0.8751], ["O", 0.8511, 0.5375, 0.8524], ["O", 0.1256, 0.7787, 0.8537], ["La", 0.1241, 0.4566, 0.5861], ["La", 0.7237, 0.4023, 0.8235], ["La", 0.0118, 0.8357, 0.7521], ["La", 0.8128, 0.7747, 0.938], ["La", 0.7551, 0.3017, 0.5463], ["O", 0.4957, 0.2693, 0.6676], ["O", 0.7, 0.0459, 0.7422], ["O", 0.0935, 0.5739, 0.8917], ["La", 0.4977, 0.7629, 0.4801], ["O", 0.3024, 0.499, 0.714], ["O", 0.3603, 0.2558, 0.7479], ["O", 0.7465, 0.6879, 0.607], ["O", 0.4424, 0.1932, 0.5547], ["O", 0.1935, 0.2137, 0.8046], ["La", 0.2673, 0.5017, 0.492], ["O", 0.8578, 0.3042, 0.7898], ["O", 0.643, 0.9076, 0.828], ["La", 0.6554, 0.5905, 0.5578], ["O", 0.2416, 0.9728, 0.933], ["N", 0.7783, 0.2606, 0.4772], ["O", 0.1367, 0.9507, 0.7957], ["O", 0.8876, 0.1169, 0.6664], ["La", 0.5532, 0.1971, 0.7318], ["La", 0.1969, 0.1635, 0.9228], ["La", 0.8541, 0.0377, 0.501], ["O", 0.3916, 0.8237, 0.9725], ["La", 0.932, 0.4624, 0.9072], ["La", 0.2984, 0.2959, 0.6802], ["N", 0.6327, 0.924, 0.6339]]}, "definitions": "The barrier for holes is the channel's valence edge less the insulator's, and that for electrons is the insulator's conduction edge less the channel's. By our own rule, the glass's valence edge passes over one filled level for every 20 anions, which in oxides usually puts it 0.2 to 0.7 eV under the highest, and with nitrogen can put it further. Its conduction edge passes over up to as many empty levels that are spread over fewer than ten atoms.", "run_times": ["r²SCAN and HSE06 on the channel's crystal in our DFT code (8 atoms): 279 s on 16 vCPUs (AMD EPYC).", "melt, quench and vibrations of the glass with PET-MAD, 6 runs (90 atoms): 1,530 to 3,086 s each on 4 vCPUs (AMD EPYC).", "r²SCAN relaxation of the glass in our DFT code, 6 runs (90 atoms): 169 to 448 s each on 16 vCPUs (AMD EPYC, Intel Xeon).", "levels of the glass in our DFT code, once with HSE06 and twice with dielectric-dependent PBE0, 6 runs (90 atoms): 265 to 980 s each on 16 vCPUs (AMD EPYC, Intel Xeon).", "melt and quench of the insulator on the channel with PET-MAD, 10 runs (226 atoms): 776 to 1,636 s each on 16 vCPUs (AMD EPYC).", "r²SCAN relaxation of the stack in our DFT code, 10 runs (226 atoms): 443 to 920 s each on 16 vCPUs (AMD EPYC, Intel Xeon)."]}